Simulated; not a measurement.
{"material": "amorphous Tb₀.₆Sc₀.₄O₁.₅ on 4H-SiC", "family": "amorphous insulators on GaN and silicon carbide", "design": {"channel": "4H-SiC", "host": "Tb", "guest": "Sc", "share": 0.4, "nitrogen": 0}, "what": "one periodic stack of amorphous Tb₀.₆Sc₀.₄O₁.₅ and 4H-SiC(0001), with two interfaces", "formula": "Sc15Tb23C120H24O69Si120", "method": "Quenched from the melt with the learned potential PET-MAD, and partly relaxed in r²SCAN (our DFT code) with the channel's inner planes held. The barriers use this stack's line-up, HSE06 edges for the channel, and dielectric-dependent PBE0 edges for the vibrating glass. The channel is two mirrored halves, whose backs are capped with hydrogen and face each other across a gap.", "check_against_measurements": {"summary": "Barriers for holes were compared with 18 photoemission values from three groups, mostly of simple oxides on GaN. A change of insulator within one group's values was 0.63 eV off, against 1.03 eV for predicting no change, but among the metal oxides alone it was hardly better than predicting no change. Barriers for electrons failed the same check (1.6 eV off, no better than no change), and oxynitrides, the interface's own dipole and the other properties are unchecked.", "properties": {"barrier for holes": {"bar": "missed, with an error in a change of 0.63 eV, where 0.5 was allowed and predicting no change gives 1.03", "least_change_taken_as_resolved": "0.65 eV"}}, "failed": {"barrier for electrons": "an error in a change of 1.63 eV, against a bar of 0.50 and 1.60 for predicting no change"}}, "known_limit": "Against 12 measured cases on GaN and SiC, ten of this method's conduction edges were within about 0.8 eV, as often high as low. MgO's was about 3 eV too low, and that of an oxide of Al and Ti 1.5 eV too high. So a change in the barrier for electrons between insulators was no better than predicting none. Where our DFT code holds a lanthanide's 4f shell in the core, it uses pslibrary's PAW files with an added f projector. That projector was set by agreement with VASP, so a repeat in VASP isn't wholly independent.", "caveats": ["The learned potential treated Tb as Y. DFT has Tb with its 4f shell in the core, so the edges leave out any 4f levels.", "By our own rule, a cell is partly crystallised if its cations' strongest Bragg peak is over half a perfect crystal's. Glassy ones have 0.15 to 0.4 of it, and some lie between.", "The hybrid's gaps of these glasses can miss those of real films by about 2 eV either way. Silica's is 9.9 eV against a measured 8.9 (Afanas'ev and Stesmans, 2000), and MgO's barriers on GaN are 2.3 eV for holes and 0.1 for electrons, against a measured 1.2 and 2.8 (Supardan and colleagues, 2019)."], "quench_ps": 13.8, "partly_crystallised": false, "strongest_bragg_peak_of_the_cations": 0.414, "barriers_ev": {"electrons": 0.041, "holes": 2.5}, "r2scan_gap_at_one_k_point_ev": 1.787, "largest_force_left_ev_angstrom": 0.197, "structure_from_learned_potential": {"lattice_angstrom": [[9.228, 5.328, 0.0], [-9.228, 5.328, 0.0], [0.0, 0.0, 47.485]], "sites_fractional": [["Si", 0.9963, 0.5009, 0.5779], ["Si", 0.1679, 0.8327, 0.5789], ["Si", 0.0031, 0.9968, 0.5763], ["Si", 0.1566, 0.3276, 0.5769], ["Si", 0.3314, 0.6672, 0.5761], ["Si", 0.3317, 0.1689, 0.5794], ["Si", 0.4955, 0.5019, 0.5781], ["Si", 0.6736, 0.8396, 0.5777], ["Si", 0.5023, 0.9994, 0.5766], ["Si", 0.6616, 0.339, 0.5773], ["Si", 0.83, 0.6654, 0.5785], ["Si", 0.831, 0.1711, 0.5773], ["C", 0.1644, 0.6673, 0.5642], ["C", 0.3329, 0.0011, 0.5655], ["C", 0.1666, 0.1656, 0.5639], ["C", 0.3279, 0.4974, 0.5644], ["C", 0.5025, 0.8333, 0.5637], ["C", 0.4946, 0.335, 0.5644], ["C", 0.6654, 0.6676, 0.5649], ["C", 0.8378, 0.0054, 0.5642], ["C", 0.6645, 0.1702, 0.5641], ["C", 0.8311, 0.5016, 0.5641], ["C", 0.9996, 0.8288, 0.5643], ["C", 0.9961, 0.3355, 0.5636], ["Si", 0.1658, 0.6669, 0.5243], ["Si", 0.3329, 0.0003, 0.5248], ["Si", 0.1671, 0.1665, 0.5242], ["Si", 0.3324, 0.4992, 0.5244], ["Si", 0.5007, 0.8333, 0.5241], ["Si", 0.4986, 0.3334, 0.5245], ["Si", 0.6664, 0.6666, 0.5246], ["Si", 0.8342, 0.0012, 0.5243], ["Si", 0.6664, 0.1676, 0.5243], ["Si", 0.833, 0.5005, 0.5244], ["Si", 0.9999, 0.8318, 0.5244], ["Si", 0.9992, 0.3338, 0.5241], ["C", 0.1667, 0.5, 0.5109], ["C", 0.3333, 0.8333, 0.5109], ["C", 0.1667, 1.0, 0.5109], ["C", 0.3333, 0.3333, 0.5109], ["C", 0.5, 0.6667, 0.5109], ["C", 0.5, 0.1667, 0.5109], ["C", 0.6667, 0.5, 0.5109], ["C", 0.8333, 0.8333, 0.5109], ["C", 0.6667, 1.0, 0.5109], ["C", 0.8333, 0.3333, 0.5109], ["C", 0.0, 0.6667, 0.5109], ["C", 0.0, 0.1667, 0.5109], ["Si", 0.1667, 0.5, 0.4711], ["Si", 0.3333, 0.8333, 0.4711], ["Si", 0.1667, 1.0, 0.4711], ["Si", 0.3333, 0.3333, 0.4711], ["Si", 0.5, 0.6667, 0.4711], ["Si", 0.5, 0.1667, 0.4711], ["Si", 0.6667, 0.5, 0.4711], ["Si", 0.8333, 0.8333, 0.4711], ["Si", 0.6667, 1.0, 0.4711], ["Si", 0.8333, 0.3333, 0.4711], ["Si", 0.0, 0.6667, 0.4711], ["Si", 0.0, 0.1667, 0.4711], ["C", 0.1667, 0.6667, 0.4578], ["C", 0.3333, 0.0, 0.4578], ["C", 0.1667, 0.1667, 0.4578], ["C", 0.3333, 0.5, 0.4578], ["C", 0.5, 0.8333, 0.4578], ["C", 0.5, 0.3333, 0.4578], ["C", 0.6667, 0.6667, 0.4578], ["C", 0.8333, 0.0, 0.4578], ["C", 0.6667, 0.1667, 0.4578], ["C", 0.8333, 0.5, 0.4578], ["C", 0.0, 0.8333, 0.4578], ["C", 0.0, 0.3333, 0.4578], ["Si", 0.1667, 0.6667, 0.418], ["Si", 0.3333, 0.0, 0.418], ["Si", 0.1667, 0.1667, 0.418], ["Si", 0.3333, 0.5, 0.418], ["Si", 0.5, 0.8333, 0.418], ["Si", 0.5, 0.3333, 0.418], ["Si", 0.6667, 0.6667, 0.418], ["Si", 0.8333, 0.0, 0.418], ["Si", 0.6667, 0.1667, 0.418], ["Si", 0.8333, 0.5, 0.418], ["Si", 0.0, 0.8333, 0.418], ["Si", 0.0, 0.3333, 0.418], ["C", 1.0, 0.5, 0.4049], ["C", 0.1667, 0.8333, 0.4049], ["C", 0.0, 0.0, 0.4049], ["C", 0.1667, 0.3333, 0.4049], ["C", 0.3333, 0.6667, 0.4049], ["C", 0.3333, 0.1667, 0.4049], ["C", 0.5, 0.5, 0.4049], ["C", 0.6667, 0.8333, 0.4049], ["C", 0.5, 1.0, 0.4049], ["C", 0.6667, 0.3333, 0.4049], ["C", 0.8333, 0.6667, 0.4049], ["C", 0.8333, 0.1667, 0.4049], ["Si", 1.0, 0.5, 0.365], ["Si", 0.1667, 0.8333, 0.365], ["Si", 0.0, 0.0, 0.365], ["Si", 0.1667, 0.3333, 0.365], ["Si", 0.3333, 0.6667, 0.365], ["Si", 0.3333, 0.1667, 0.365], ["Si", 0.5, 0.5, 0.365], ["Si", 0.6667, 0.8333, 0.365], ["Si", 0.5, 1.0, 0.365], ["Si", 0.6667, 0.3333, 0.365], ["Si", 0.8333, 0.6667, 0.365], ["Si", 0.8333, 0.1667, 0.365], ["C", 0.1667, 0.6667, 0.3517], ["C", 0.3333, 0.0, 0.3517], ["C", 0.1667, 0.1667, 0.3517], ["C", 0.3333, 0.5, 0.3517], ["C", 0.5, 0.8333, 0.3517], ["C", 0.5, 0.3333, 0.3517], ["C", 0.6667, 0.6667, 0.3517], ["C", 0.8333, 0.0, 0.3517], ["C", 0.6667, 0.1667, 0.3517], ["C", 0.8333, 0.5, 0.3517], ["C", 0.0, 0.8333, 0.3517], ["C", 0.0, 0.3333, 0.3517], ["H", 0.1667, 0.6667, 0.3292], ["H", 0.3333, 0.0, 0.3292], ["H", 0.1667, 0.1667, 0.3292], ["H", 0.3333, 0.5, 0.3292], ["H", 0.5, 0.8333, 0.3292], ["H", 0.5, 0.3333, 0.3292], ["H", 0.6667, 0.6667, 0.3292], ["H", 0.8333, 0.0, 0.3292], ["H", 0.6667, 0.1667, 0.3292], ["H", 0.8333, 0.5, 0.3292], ["H", 0.0, 0.8333, 0.3292], ["H", 0.0, 0.3333, 0.3292], ["Si", 0.0002, 0.5035, 0.002], ["Si", 0.1735, 0.8405, 0.9991], ["Si", 0.0039, 0.0026, 0.9998], ["Si", 0.1692, 0.3385, 0.0001], ["Si", 0.3376, 0.6721, 0.0007], ["Si", 0.3361, 0.1747, 0.9986], ["Si", 0.4996, 0.502, 0.9994], ["Si", 0.6706, 0.836, 0.9998], ["Si", 0.508, 0.0064, 0.9995], ["Si", 0.6706, 0.3394, 0.9993], ["Si", 0.839, 0.6685, 0.9991], ["Si", 0.8352, 0.1701, 0.9998], ["C", 0.1702, 0.6717, 0.0134], ["C", 0.3394, 0.0074, 0.0123], ["C", 0.1687, 0.1706, 0.0129], ["C", 0.3356, 0.504, 0.0135], ["C", 0.5045, 0.8376, 0.0131], ["C", 0.5023, 0.3374, 0.0125], ["C", 0.6696, 0.6681, 0.0122], ["C", 0.8365, 0.0029, 0.0129], ["C", 0.6708, 0.1725, 0.0133], ["C", 0.8345, 0.5034, 0.014], ["C", 0.0039, 0.836, 0.0127], ["C", 0.0019, 0.3357, 0.0134], ["Si", 0.1674, 0.668, 0.0531], ["Si", 0.3345, 0.0017, 0.0524], ["Si", 0.167, 0.1672, 0.0528], ["Si", 0.3338, 0.5006, 0.0531], ["Si", 0.5009, 0.8341, 0.0529], ["Si", 0.5002, 0.3337, 0.0526], ["Si", 0.6672, 0.6667, 0.0525], ["Si", 0.8338, 0.0004, 0.0528], ["Si", 0.6672, 0.1677, 0.0529], ["Si", 0.833, 0.5005, 0.0533], ["Si", 0.0006, 0.8335, 0.0527], ["Si", 0.0001, 0.3333, 0.0531], ["C", 0.1667, 0.5, 0.0662], ["C", 0.3333, 0.8333, 0.0662], ["C", 0.1667, 1.0, 0.0662], ["C", 0.3333, 0.3333, 0.0662], ["C", 0.5, 0.6667, 0.0662], ["C", 0.5, 0.1667, 0.0662], ["C", 0.6667, 0.5, 0.0662], ["C", 0.8333, 0.8333, 0.0662], ["C", 0.6667, 1.0, 0.0662], ["C", 0.8333, 0.3333, 0.0662], ["C", 0.0, 0.6667, 0.0662], ["C", 0.0, 0.1667, 0.0662], ["Si", 0.1667, 0.5, 0.106], ["Si", 0.3333, 0.8333, 0.106], ["Si", 0.1667, 1.0, 0.106], ["Si", 0.3333, 0.3333, 0.106], ["Si", 0.5, 0.6667, 0.106], ["Si", 0.5, 0.1667, 0.106], ["Si", 0.6667, 0.5, 0.106], ["Si", 0.8333, 0.8333, 0.106], ["Si", 0.6667, 1.0, 0.106], ["Si", 0.8333, 0.3333, 0.106], ["Si", 0.0, 0.6667, 0.106], ["Si", 0.0, 0.1667, 0.106], ["C", 0.1667, 0.6667, 0.1193], ["C", 0.3333, 0.0, 0.1193], ["C", 0.1667, 0.1667, 0.1193], ["C", 0.3333, 0.5, 0.1193], ["C", 0.5, 0.8333, 0.1193], ["C", 0.5, 0.3333, 0.1193], ["C", 0.6667, 0.6667, 0.1193], ["C", 0.8333, 0.0, 0.1193], ["C", 0.6667, 0.1667, 0.1193], ["C", 0.8333, 0.5, 0.1193], ["C", 0.0, 0.8333, 0.1193], ["C", 0.0, 0.3333, 0.1193], ["Si", 0.1667, 0.6667, 0.1591], ["Si", 0.3333, 0.0, 0.1591], ["Si", 0.1667, 0.1667, 0.1591], ["Si", 0.3333, 0.5, 0.1591], ["Si", 0.5, 0.8333, 0.1591], ["Si", 0.5, 0.3333, 0.1591], ["Si", 0.6667, 0.6667, 0.1591], ["Si", 0.8333, 0.0, 0.1591], ["Si", 0.6667, 0.1667, 0.1591], ["Si", 0.8333, 0.5, 0.1591], ["Si", 0.0, 0.8333, 0.1591], ["Si", 0.0, 0.3333, 0.1591], ["C", 1.0, 0.5, 0.1722], ["C", 0.1667, 0.8333, 0.1722], ["C", 0.0, 0.0, 0.1722], ["C", 0.1667, 0.3333, 0.1722], ["C", 0.3333, 0.6667, 0.1722], ["C", 0.3333, 0.1667, 0.1722], ["C", 0.5, 0.5, 0.1722], ["C", 0.6667, 0.8333, 0.1722], ["C", 0.5, 1.0, 0.1722], ["C", 0.6667, 0.3333, 0.1722], ["C", 0.8333, 0.6667, 0.1722], ["C", 0.8333, 0.1667, 0.1722], ["Si", 1.0, 0.5, 0.2121], ["Si", 0.1667, 0.8333, 0.2121], ["Si", 0.0, 0.0, 0.2121], ["Si", 0.1667, 0.3333, 0.2121], ["Si", 0.3333, 0.6667, 0.2121], ["Si", 0.3333, 0.1667, 0.2121], ["Si", 0.5, 0.5, 0.2121], ["Si", 0.6667, 0.8333, 0.2121], ["Si", 0.5, 1.0, 0.2121], ["Si", 0.6667, 0.3333, 0.2121], ["Si", 0.8333, 0.6667, 0.2121], ["Si", 0.8333, 0.1667, 0.2121], ["C", 0.1667, 0.6667, 0.2254], ["C", 0.3333, 0.0, 0.2254], ["C", 0.1667, 0.1667, 0.2254], ["C", 0.3333, 0.5, 0.2254], ["C", 0.5, 0.8333, 0.2254], ["C", 0.5, 0.3333, 0.2254], ["C", 0.6667, 0.6667, 0.2254], ["C", 0.8333, 0.0, 0.2254], ["C", 0.6667, 0.1667, 0.2254], ["C", 0.8333, 0.5, 0.2254], ["C", 0.0, 0.8333, 0.2254], ["C", 0.0, 0.3333, 0.2254], ["H", 0.1667, 0.6667, 0.2479], ["H", 0.3333, 0.0, 0.2479], ["H", 0.1667, 0.1667, 0.2479], ["H", 0.3333, 0.5, 0.2479], ["H", 0.5, 0.8333, 0.2479], ["H", 0.5, 0.3333, 0.2479], ["H", 0.6667, 0.6667, 0.2479], ["H", 0.8333, 0.0, 0.2479], ["H", 0.6667, 0.1667, 0.2479], ["H", 0.8333, 0.5, 0.2479], ["H", 0.0, 0.8333, 0.2479], ["H", 0.0, 0.3333, 0.2479], ["O", 0.386, 0.6086, 0.7528], ["O", 0.4057, 0.4209, 0.7977], ["O", 0.9827, 0.4329, 0.6682], ["Tb", 0.7871, 0.8502, 0.6992], ["O", 0.648, 0.6187, 0.7239], ["O", 0.6939, 0.8578, 0.6117], ["O", 0.3995, 0.8886, 0.663], ["O", 0.1878, 0.8568, 0.965], ["O", 0.7627, 0.2935, 0.7079], ["O", 0.7975, 0.1025, 0.9092], ["Tb", 0.1918, 0.3941, 0.8153], ["Tb", 0.1628, 0.627, 0.6441], ["O", 0.5666, 0.1879, 0.6611], ["O", 0.3289, 0.6715, 0.6103], ["Tb", 0.8129, 0.2918, 0.7533], ["O", 0.1493, 0.1796, 0.9155], ["Sc", 0.1649, 0.3237, 0.7414], ["Sc", 0.4066, 0.0482, 0.6369], ["O", 0.332, 0.1706, 0.6145], ["O", 0.6326, 0.7103, 0.6663], ["O", 0.1308, 0.3017, 0.6107], ["O", 0.7573, 0.4962, 0.6698], ["Sc", 0.6661, 0.5441, 0.8751], ["O", 0.4782, 0.1326, 0.8095], ["Tb", 0.5107, 0.79, 0.639], ["Tb", 0.435, 0.5838, 0.6996], ["O", 0.5357, 0.8492, 0.7978], ["O", 0.829, 0.1626, 0.9652], ["O", 0.6227, 0.6969, 0.8579], ["Tb", 0.3707, 0.8534, 0.9332], ["O", 0.9964, 0.5038, 0.9678], ["O", 0.688, 0.6328, 0.7838], ["Tb", 0.1737, 0.8913, 0.7098], ["O", 0.7782, 0.2968, 0.8016], ["O", 0.326, 0.1919, 0.9641], ["Tb", 0.5409, 0.3205, 0.7044], ["O", 0.1578, 0.4659, 0.7157], ["O", 0.7923, 0.8535, 0.9123], ["Tb", 0.5894, 0.3527, 0.8023], ["O", 0.6342, 0.0785, 0.7597], ["Sc", 0.9323, 0.5729, 0.932], ["O", 0.9496, 0.5498, 0.7399], ["Tb", 0.2919, 0.3575, 0.6427], ["O", 0.6806, 0.8355, 0.9651], ["Tb", 0.6754, 0.1952, 0.9357], ["Tb", 0.4823, 0.8494, 0.7528], ["Sc", 0.6107, 0.0641, 0.8047], ["O", 0.0972, 0.2316, 0.6689], ["O", 0.9469, 0.8168, 0.7269], ["Tb", 0.783, 0.321, 0.6405], ["O", 0.7962, 0.5919, 0.9064], ["O", 0.4868, 0.8082, 0.8991], ["Sc", 0.8437, 0.9997, 0.9425], ["O", 0.8434, 0.6608, 0.9644], ["O", 0.8263, 0.1791, 0.6119], ["Tb", 0.022, 0.2779, 0.8972], ["O", 0.8259, 0.6675, 0.6139], ["O", 0.1717, 0.8321, 0.6147], ["O", 0.9044, 0.3853, 0.9148], ["O", 0.7891, 0.0785, 0.6743], ["Sc", 0.8088, 0.6364, 0.7495], ["Sc", 0.9944, 0.8153, 0.6371], ["Sc", 0.3248, 0.3542, 0.9357], ["O", 0.6396, 0.3958, 0.7545], ["Tb", 0.577, 0.0442, 0.6936], ["O", 0.3351, 0.5784, 0.8368], ["O", 0.4713, 0.4191, 0.6722], ["O", 0.6897, 0.4248, 0.8464], ["O", 0.6576, 0.3595, 0.6112], ["Sc", 0.1627, 0.5246, 0.9453], ["O", 0.3238, 0.5734, 0.6608], ["Sc", 0.9163, 0.5311, 0.6943], ["O", 0.96, 0.1931, 0.7323], ["Sc", 0.5002, 0.5006, 0.7573], ["O", 0.5099, 0.9914, 0.611], ["O", 0.0121, 0.9795, 0.6105], ["Tb", 0.9329, 0.0846, 0.6383], ["O", 0.4895, 0.5063, 0.6131], ["Tb", 0.1919, 0.0184, 0.9347], ["O", 0.5251, 0.0095, 0.9653], ["O", 0.3646, 0.3622, 0.7279], ["Sc", 0.1566, 0.5866, 0.7473], ["Sc", 0.6435, 0.5513, 0.644], ["O", 0.6775, 0.3455, 0.965], ["O", 0.95, 0.915, 0.6661], ["Tb", 0.6931, 0.9232, 0.8788], ["Tb", 0.3899, 0.599, 0.881], ["O", 0.5713, 0.8429, 0.7116], ["O", 0.1781, 0.357, 0.9655], ["O", 0.0061, 0.0015, 0.9651], ["O", 0.4882, 0.4985, 0.9646], ["O", 0.7039, 0.0804, 0.8456], ["O", 0.1454, 0.6766, 0.9218], ["O", 0.4031, 0.057, 0.9191], ["O", 0.2602, 0.7971, 0.7396], ["O", 0.9902, 0.5015, 0.6124], ["Tb", 0.8192, 0.3102, 0.8455], ["Tb", 0.6721, 0.6532, 0.9371], ["O", 0.4987, 0.4926, 0.9037], ["O", 0.2316, 0.459, 0.9122], ["O", 0.3363, 0.6758, 0.9659], ["O", 0.0362, 0.3267, 0.8517], ["Tb", 0.5458, 0.6706, 0.8135], ["Sc", 0.9625, 0.2631, 0.6927], ["O", 0.0714, 0.7278, 0.6744], ["O", 0.1033, 0.4106, 0.7749], ["O", 0.3914, 0.0843, 0.7085]]}, "structure_after_r2scan": {"lattice_angstrom": [[9.228, 5.328, 0.0], [-9.228, 5.328, 0.0], [0.0, 0.0, 47.485]], "sites_fractional": [["Si", 0.9937, 0.4972, 0.5776], ["Si", 0.1689, 0.8307, 0.5783], ["Si", 0.0052, 0.9951, 0.5764], ["Si", 0.1614, 0.3346, 0.5764], ["Si", 0.3301, 0.6648, 0.576], ["Si", 0.3324, 0.1656, 0.579], ["Si", 0.4949, 0.5004, 0.578], ["Si", 0.671, 0.836, 0.5771], ["Si", 0.504, 0.9997, 0.5765], ["Si", 0.6621, 0.338, 0.5773], ["Si", 0.8288, 0.663, 0.5778], ["Si", 0.8337, 0.169, 0.5765], ["C", 0.1633, 0.6646, 0.5641], ["C", 0.3338, 0.9993, 0.5651], ["C", 0.1673, 0.1667, 0.5646], ["C", 0.3311, 0.4994, 0.5635], ["C", 0.5014, 0.8323, 0.5638], ["C", 0.495, 0.3333, 0.5645], ["C", 0.6647, 0.6658, 0.5646], ["C", 0.8377, 0.0017, 0.5643], ["C", 0.6664, 0.17, 0.5642], ["C", 0.8301, 0.4999, 0.5638], ["C", 1.0, 0.8272, 0.5643], ["C", 0.9968, 0.3341, 0.5631], ["Si", 0.1655, 0.6662, 0.5243], ["Si", 0.3331, 0.9998, 0.5246], ["Si", 0.1672, 0.1668, 0.5245], ["Si", 0.3332, 0.4997, 0.524], ["Si", 0.5004, 0.8329, 0.5241], ["Si", 0.4986, 0.3331, 0.5245], ["Si", 0.6661, 0.666, 0.5245], ["Si", 0.8345, 0.0005, 0.5242], ["Si", 0.6668, 0.1678, 0.5243], ["Si", 0.8328, 0.5001, 0.5242], ["Si", 0.9999, 0.8314, 0.5243], ["Si", 0.9992, 0.3336, 0.5239], ["C", 0.1667, 0.5, 0.5109], ["C", 0.3333, 0.8333, 0.5109], ["C", 0.1667, 1.0, 0.5109], ["C", 0.3333, 0.3333, 0.5109], ["C", 0.5, 0.6667, 0.5109], ["C", 0.5, 0.1667, 0.5109], ["C", 0.6667, 0.5, 0.5109], ["C", 0.8333, 0.8333, 0.5109], ["C", 0.6667, 1.0, 0.5109], ["C", 0.8333, 0.3333, 0.5109], ["C", 0.0, 0.6667, 0.5109], ["C", 0.0, 0.1667, 0.5109], ["Si", 0.1667, 0.5, 0.4711], ["Si", 0.3333, 0.8333, 0.4711], ["Si", 0.1667, 1.0, 0.4711], ["Si", 0.3333, 0.3333, 0.4711], ["Si", 0.5, 0.6667, 0.4711], ["Si", 0.5, 0.1667, 0.4711], ["Si", 0.6667, 0.5, 0.4711], ["Si", 0.8333, 0.8333, 0.4711], ["Si", 0.6667, 1.0, 0.4711], ["Si", 0.8333, 0.3333, 0.4711], ["Si", 0.0, 0.6667, 0.4711], ["Si", 0.0, 0.1667, 0.4711], ["C", 0.1667, 0.6667, 0.4578], ["C", 0.3333, 0.0, 0.4578], ["C", 0.1667, 0.1667, 0.4578], ["C", 0.3333, 0.5, 0.4578], ["C", 0.5, 0.8333, 0.4578], ["C", 0.5, 0.3333, 0.4578], ["C", 0.6667, 0.6667, 0.4578], ["C", 0.8333, 0.0, 0.4578], ["C", 0.6667, 0.1667, 0.4578], ["C", 0.8333, 0.5, 0.4578], ["C", 0.0, 0.8333, 0.4578], ["C", 0.0, 0.3333, 0.4578], ["Si", 0.1667, 0.6667, 0.418], ["Si", 0.3333, 0.0, 0.418], ["Si", 0.1667, 0.1667, 0.418], ["Si", 0.3333, 0.5, 0.418], ["Si", 0.5, 0.8333, 0.418], ["Si", 0.5, 0.3333, 0.418], ["Si", 0.6667, 0.6667, 0.418], ["Si", 0.8333, 0.0, 0.418], ["Si", 0.6667, 0.1667, 0.418], ["Si", 0.8333, 0.5, 0.418], ["Si", 0.0, 0.8333, 0.418], ["Si", 0.0, 0.3333, 0.418], ["C", 1.0, 0.5, 0.4049], ["C", 0.1667, 0.8333, 0.4049], ["C", 0.0, 0.0, 0.4049], ["C", 0.1667, 0.3333, 0.4049], ["C", 0.3333, 0.6667, 0.4049], ["C", 0.3333, 0.1667, 0.4049], ["C", 0.5, 0.5, 0.4049], ["C", 0.6667, 0.8333, 0.4049], ["C", 0.5, 1.0, 0.4049], ["C", 0.6667, 0.3333, 0.4049], ["C", 0.8333, 0.6667, 0.4049], ["C", 0.8333, 0.1667, 0.4049], ["Si", 1.0, 0.5, 0.365], ["Si", 0.1667, 0.8333, 0.365], ["Si", 0.0, 0.0, 0.365], ["Si", 0.1667, 0.3333, 0.365], ["Si", 0.3333, 0.6667, 0.365], ["Si", 0.3333, 0.1667, 0.365], ["Si", 0.5, 0.5, 0.365], ["Si", 0.6667, 0.8333, 0.365], ["Si", 0.5, 1.0, 0.365], ["Si", 0.6667, 0.3333, 0.365], ["Si", 0.8333, 0.6667, 0.365], ["Si", 0.8333, 0.1667, 0.365], ["C", 0.1667, 0.6667, 0.3517], ["C", 0.3333, 0.0, 0.3517], ["C", 0.1667, 0.1667, 0.3517], ["C", 0.3333, 0.5, 0.3517], ["C", 0.5, 0.8333, 0.3517], ["C", 0.5, 0.3333, 0.3517], ["C", 0.6667, 0.6667, 0.3517], ["C", 0.8333, 0.0, 0.3517], ["C", 0.6667, 0.1667, 0.3517], ["C", 0.8333, 0.5, 0.3517], ["C", 0.0, 0.8333, 0.3517], ["C", 0.0, 0.3333, 0.3517], ["H", 0.1667, 0.6667, 0.3292], ["H", 0.3333, 0.0, 0.3292], ["H", 0.1667, 0.1667, 0.3292], ["H", 0.3333, 0.5, 0.3292], ["H", 0.5, 0.8333, 0.3292], ["H", 0.5, 0.3333, 0.3292], ["H", 0.6667, 0.6667, 0.3292], ["H", 0.8333, 0.0, 0.3292], ["H", 0.6667, 0.1667, 0.3292], ["H", 0.8333, 0.5, 0.3292], ["H", 0.0, 0.8333, 0.3292], ["H", 0.0, 0.3333, 0.3292], ["Si", 0.9969, 0.499, 0.002], ["Si", 0.1712, 0.836, 0.9994], ["Si", 0.0017, 0.999, 0.0], ["Si", 0.1662, 0.3344, 0.0008], ["Si", 0.335, 0.6679, 0.0011], ["Si", 0.3332, 0.1698, 0.9989], ["Si", 0.4959, 0.4974, 0.9997], ["Si", 0.6672, 0.8317, 1.0], ["Si", 0.5045, 0.0016, 0.9997], ["Si", 0.6681, 0.3357, 0.9989], ["Si", 0.8367, 0.6649, 0.9991], ["Si", 0.8325, 0.1663, 0.9995], ["C", 0.1672, 0.6675, 0.0133], ["C", 0.3369, 0.0036, 0.0123], ["C", 0.1666, 0.1672, 0.013], ["C", 0.3331, 0.5005, 0.0137], ["C", 0.502, 0.8338, 0.0132], ["C", 0.5001, 0.3336, 0.0124], ["C", 0.6671, 0.6644, 0.0121], ["C", 0.834, 0.9995, 0.0127], ["C", 0.6682, 0.169, 0.0129], ["C", 0.8321, 0.4999, 0.0138], ["C", 0.0019, 0.8326, 0.0126], ["C", 0.999, 0.3321, 0.0134], ["Si", 0.1667, 0.6671, 0.0531], ["Si", 0.3341, 0.0011, 0.0525], ["Si", 0.1666, 0.1666, 0.0529], ["Si", 0.3334, 0.5, 0.0532], ["Si", 0.5004, 0.8334, 0.053], ["Si", 0.5, 0.333, 0.0526], ["Si", 0.6668, 0.6659, 0.0525], ["Si", 0.8334, 0.9999, 0.0528], ["Si", 0.6669, 0.1673, 0.0527], ["Si", 0.8326, 0.4999, 0.0532], ["Si", 0.0002, 0.8328, 0.0526], ["Si", 0.9994, 0.3325, 0.0531], ["C", 0.1667, 0.5, 0.0662], ["C", 0.3333, 0.8333, 0.0662], ["C", 0.1667, 1.0, 0.0662], ["C", 0.3333, 0.3333, 0.0662], ["C", 0.5, 0.6667, 0.0662], ["C", 0.5, 0.1667, 0.0662], ["C", 0.6667, 0.5, 0.0662], ["C", 0.8333, 0.8333, 0.0662], ["C", 0.6667, 1.0, 0.0662], ["C", 0.8333, 0.3333, 0.0662], ["C", 0.0, 0.6667, 0.0662], ["C", 0.0, 0.1667, 0.0662], ["Si", 0.1667, 0.5, 0.106], ["Si", 0.3333, 0.8333, 0.106], ["Si", 0.1667, 1.0, 0.106], ["Si", 0.3333, 0.3333, 0.106], ["Si", 0.5, 0.6667, 0.106], ["Si", 0.5, 0.1667, 0.106], ["Si", 0.6667, 0.5, 0.106], ["Si", 0.8333, 0.8333, 0.106], ["Si", 0.6667, 1.0, 0.106], ["Si", 0.8333, 0.3333, 0.106], ["Si", 0.0, 0.6667, 0.106], ["Si", 0.0, 0.1667, 0.106], ["C", 0.1667, 0.6667, 0.1193], ["C", 0.3333, 0.0, 0.1193], ["C", 0.1667, 0.1667, 0.1193], ["C", 0.3333, 0.5, 0.1193], ["C", 0.5, 0.8333, 0.1193], ["C", 0.5, 0.3333, 0.1193], ["C", 0.6667, 0.6667, 0.1193], ["C", 0.8333, 0.0, 0.1193], ["C", 0.6667, 0.1667, 0.1193], ["C", 0.8333, 0.5, 0.1193], ["C", 0.0, 0.8333, 0.1193], ["C", 0.0, 0.3333, 0.1193], ["Si", 0.1667, 0.6667, 0.1591], ["Si", 0.3333, 0.0, 0.1591], ["Si", 0.1667, 0.1667, 0.1591], ["Si", 0.3333, 0.5, 0.1591], ["Si", 0.5, 0.8333, 0.1591], ["Si", 0.5, 0.3333, 0.1591], ["Si", 0.6667, 0.6667, 0.1591], ["Si", 0.8333, 0.0, 0.1591], ["Si", 0.6667, 0.1667, 0.1591], ["Si", 0.8333, 0.5, 0.1591], ["Si", 0.0, 0.8333, 0.1591], ["Si", 0.0, 0.3333, 0.1591], ["C", 1.0, 0.5, 0.1722], ["C", 0.1667, 0.8333, 0.1722], ["C", 0.0, 0.0, 0.1722], ["C", 0.1667, 0.3333, 0.1722], ["C", 0.3333, 0.6667, 0.1722], ["C", 0.3333, 0.1667, 0.1722], ["C", 0.5, 0.5, 0.1722], ["C", 0.6667, 0.8333, 0.1722], ["C", 0.5, 1.0, 0.1722], ["C", 0.6667, 0.3333, 0.1722], ["C", 0.8333, 0.6667, 0.1722], ["C", 0.8333, 0.1667, 0.1722], ["Si", 1.0, 0.5, 0.2121], ["Si", 0.1667, 0.8333, 0.2121], ["Si", 0.0, 0.0, 0.2121], ["Si", 0.1667, 0.3333, 0.2121], ["Si", 0.3333, 0.6667, 0.2121], ["Si", 0.3333, 0.1667, 0.2121], ["Si", 0.5, 0.5, 0.2121], ["Si", 0.6667, 0.8333, 0.2121], ["Si", 0.5, 1.0, 0.2121], ["Si", 0.6667, 0.3333, 0.2121], ["Si", 0.8333, 0.6667, 0.2121], ["Si", 0.8333, 0.1667, 0.2121], ["C", 0.1667, 0.6667, 0.2254], ["C", 0.3333, 0.0, 0.2254], ["C", 0.1667, 0.1667, 0.2254], ["C", 0.3333, 0.5, 0.2254], ["C", 0.5, 0.8333, 0.2254], ["C", 0.5, 0.3333, 0.2254], ["C", 0.6667, 0.6667, 0.2254], ["C", 0.8333, 0.0, 0.2254], ["C", 0.6667, 0.1667, 0.2254], ["C", 0.8333, 0.5, 0.2254], ["C", 0.0, 0.8333, 0.2254], ["C", 0.0, 0.3333, 0.2254], ["H", 0.1667, 0.6667, 0.2479], ["H", 0.3333, 0.0, 0.2479], ["H", 0.1667, 0.1667, 0.2479], ["H", 0.3333, 0.5, 0.2479], ["H", 0.5, 0.8333, 0.2479], ["H", 0.5, 0.3333, 0.2479], ["H", 0.6667, 0.6667, 0.2479], ["H", 0.8333, 0.0, 0.2479], ["H", 0.6667, 0.1667, 0.2479], ["H", 0.8333, 0.5, 0.2479], ["H", 0.0, 0.8333, 0.2479], ["H", 0.0, 0.3333, 0.2479], ["O", 0.364, 0.5553, 0.7509], ["O", 0.38, 0.3661, 0.799], ["O", 0.9594, 0.3871, 0.6677], ["Tb", 0.7993, 0.8474, 0.7012], ["O", 0.6251, 0.539, 0.7235], ["O", 0.6865, 0.8482, 0.6115], ["O", 0.3876, 0.8509, 0.6619], ["O", 0.1862, 0.8487, 0.9651], ["O", 0.7346, 0.2466, 0.7092], ["O", 0.7782, 0.0813, 0.9087], ["Tb", 0.1661, 0.3382, 0.8161], ["Tb", 0.1489, 0.5805, 0.6439], ["O", 0.5406, 0.1516, 0.662], ["O", 0.3232, 0.6648, 0.6102], ["Tb", 0.7637, 0.2582, 0.756], ["O", 0.1403, 0.1668, 0.9158], ["Sc", 0.133, 0.243, 0.7394], ["Sc", 0.3833, 0.0086, 0.6361], ["O", 0.3319, 0.1589, 0.6142], ["O", 0.6314, 0.6799, 0.6672], ["O", 0.1507, 0.3396, 0.6101], ["O", 0.7421, 0.4552, 0.6696], ["Sc", 0.6391, 0.5008, 0.8771], ["O", 0.4401, 0.0614, 0.8107], ["Tb", 0.5004, 0.7481, 0.6397], ["Tb", 0.4412, 0.5509, 0.6989], ["O", 0.5099, 0.7954, 0.7982], ["O", 0.8251, 0.1567, 0.9647], ["O", 0.6045, 0.6568, 0.8585], ["Tb", 0.3659, 0.8413, 0.9332], ["O", 0.9899, 0.4934, 0.9676], ["O", 0.6623, 0.5972, 0.7813], ["Tb", 0.1545, 0.8384, 0.711], ["O", 0.7424, 0.2477, 0.8048], ["O", 0.3207, 0.181, 0.964], ["Tb", 0.5227, 0.2777, 0.7021], ["O", 0.104, 0.3833, 0.7168], ["O", 0.8014, 0.8455, 0.9133], ["Tb", 0.5426, 0.2831, 0.8068], ["O", 0.6187, 0.0287, 0.7618], ["Sc", 0.9194, 0.5546, 0.9321], ["O", 0.9267, 0.5021, 0.7411], ["Tb", 0.2759, 0.3133, 0.6414], ["O", 0.6745, 0.8283, 0.965], ["Tb", 0.6601, 0.1817, 0.9354], ["Tb", 0.4597, 0.7984, 0.7531], ["Sc", 0.5861, 0.0091, 0.8059], ["O", 0.0689, 0.191, 0.6635], ["O", 0.9287, 0.7734, 0.7282], ["Tb", 0.7571, 0.2822, 0.6402], ["O", 0.7781, 0.5702, 0.9067], ["O", 0.4795, 0.7793, 0.9003], ["Sc", 0.8384, 0.9912, 0.9435], ["O", 0.8393, 0.655, 0.9642], ["O", 0.8318, 0.17, 0.611], ["Tb", 0.0076, 0.2592, 0.8987], ["O", 0.8218, 0.6609, 0.6134], ["O", 0.177, 0.8306, 0.6143], ["O", 0.885, 0.3683, 0.9132], ["O", 0.7616, 0.0326, 0.6739], ["Sc", 0.79, 0.5956, 0.7497], ["Sc", 0.9937, 0.7929, 0.6363], ["Sc", 0.3144, 0.3404, 0.9374], ["O", 0.6069, 0.335, 0.7602], ["Tb", 0.553, 0.9987, 0.6937], ["O", 0.3103, 0.5301, 0.8362], ["O", 0.4625, 0.3863, 0.6707], ["O", 0.6482, 0.3662, 0.8496], ["O", 0.656, 0.3571, 0.6115], ["Sc", 0.1591, 0.5183, 0.9462], ["O", 0.3147, 0.5363, 0.6617], ["Sc", 0.8978, 0.4857, 0.6943], ["O", 0.9589, 0.0833, 0.7223], ["Sc", 0.4739, 0.4411, 0.7576], ["O", 0.5162, 0.9979, 0.6109], ["O", 0.0168, 0.9724, 0.6107], ["Tb", 0.8882, 0.0302, 0.6364], ["O", 0.4879, 0.5045, 0.6131], ["Tb", 0.184, 0.0047, 0.9348], ["O", 0.5187, 0.9998, 0.9654], ["O", 0.3395, 0.304, 0.7278], ["Sc", 0.1337, 0.5181, 0.7473], ["Sc", 0.6374, 0.5207, 0.643], ["O", 0.6746, 0.3413, 0.9645], ["O", 0.9411, 0.8812, 0.6659], ["Tb", 0.6866, 0.891, 0.8801], ["Tb", 0.373, 0.5715, 0.8809], ["O", 0.5634, 0.8011, 0.7129], ["O", 0.171, 0.349, 0.966], ["O", 0.0032, 0.9962, 0.9653], ["O", 0.4799, 0.4897, 0.965], ["O", 0.6832, 0.0301, 0.8453], ["O", 0.1348, 0.6642, 0.9217], ["O", 0.402, 0.0479, 0.9186], ["O", 0.236, 0.7315, 0.7387], ["O", 0.9788, 0.4926, 0.6119], ["Tb", 0.7875, 0.2588, 0.8489], ["Tb", 0.6648, 0.6424, 0.9378], ["O", 0.4786, 0.4646, 0.9048], ["O", 0.2177, 0.4444, 0.913], ["O", 0.3325, 0.6685, 0.9662], ["O", 0.0103, 0.2832, 0.8524], ["Tb", 0.5251, 0.6205, 0.8139], ["Sc", 0.9468, 0.2143, 0.6908], ["O", 0.0572, 0.6839, 0.6747], ["O", 0.0795, 0.3376, 0.7738], ["O", 0.37, 0.0345, 0.7096]]}, "definitions": "The barrier for holes is the channel's valence edge less the insulator's, and that for electrons is the insulator's conduction edge less the channel's. By our own rule, the glass's valence edge passes over one filled level for every 20 anions, which in oxides usually puts it 0.2 to 0.7 eV under the highest, and with nitrogen can put it further. Its conduction edge passes over up to as many empty levels that are spread over fewer than ten atoms.", "run_times": ["r²SCAN and HSE06 on the channel's crystal in our DFT code (8 atoms): 8 s on 16 vCPUs (Intel Xeon).", "melt, quench and vibrations of the glass with PET-MAD, 6 runs (100 atoms): 1,841 to 5,750 s each on 4 vCPUs (AMD EPYC).", "r²SCAN relaxation of the glass in our DFT code, 6 runs (100 atoms): 122 to 673 s each on 16 vCPUs (AMD EPYC, Intel Xeon).", "levels of the glass in our DFT code, once with HSE06 and twice with dielectric-dependent PBE0, 6 runs (100 atoms): 209 to 408 s each on 16 vCPUs (AMD EPYC, Intel Xeon).", "melt and quench of the insulator on the channel with PET-MAD, 10 runs (275 atoms): 703 to 1,773 s each on 16 vCPUs (AMD EPYC, Intel Xeon).", "r²SCAN relaxation of the stack in our DFT code, 10 runs (371 atoms): 225 to 680 s each on 16 vCPUs (AMD EPYC, Intel Xeon)."]}